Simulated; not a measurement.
{"formula": "Y2Au7Al12", "space_group": "P-3", "property": "optical response and colour of a metal", "method": {"name": "r²SCAN", "program": "dft", "known_error": "In our tests on 21 metals, its reflectance near 633 nm missed the measured one by 4 percentage points in the median, but by 19 to 28 in copper, TiN and AuAl₂, and in an earlier test by 38 in VN."}, "notes": ["The spectrum is that of independent particles, without local fields or spin–orbit coupling. The free electrons' damping isn't calculated, but taken as 0.1 eV. The transitions between bands are smeared by 0.1 eV, and their lifetimes, which would smooth peaks and dips, are left out.", "A reflectance is a flat surface's at normal incidence, and the colour is that of its mirror reflection in daylight. They and ε are means over polarisations. The film is free-standing and has that mean ε, and the sunlight is AM1.5G. The sphere is far smaller than the wavelength, and a value for a range is a mean over photon energy.", "r²SCAN puts the filled d bands of Au too high, so any transitions from them begin too low, in a true metal by some tenths of an eV.", "The lowest plasmon is taken as the first energy at which ε₁ rises through zero with an ε₂ under 2, or under 5 if that zero is sharp. The strongest peak of energy loss can lie far higher. Over 8 eV ε₁ often grazes zero, so the plasmon can be many eV wide, and another zero could have counted. Its energy hasn't been tested against measurement."], "values": {"unscreened_plasma_energy_of_free_electrons_eV": 4.05, "least_unscreened_plasma_energy_over_polarisations_eV": 3.45, "polarisation_of_plasmon_and_onset": "along c", "lowest_plasmon_eV": 14.86, "interband_onset_eV": null, "reflectance_percent": {"450 nm": 58, "550 nm": 59, "633 nm": 61, "650 nm": 61}, "permittivity_at_633_nm": {"ε1": -4.5, "ε2": 25}, "interband_ε2": {"0.5 eV": 63, "0.75 eV": 43, "1 eV": 39, "1.25 eV": 31, "1.5 eV": 32, "2 eV": 25, "3 eV": 16, "5 eV": 5.5}, "plasmonic_quality_−ε1/ε2_at_633_nm": 0.17, "colour_CIELAB": {"L*": 81, "a*": 0, "b*": 1, "C*": 1}, "sunlight_absorbed_by_an_opaque_piece_percent": 37, "daylight_through_a_10_nm_film_percent": 19, "width_of_hyperbolic_range_eV": 0.0, "absorption_of_a_small_sphere_in_water_um2_per_um3": {"400 to 700 nm": 13, "700 to 1350 nm": 4.4}, "mean_interband_ε2_from_800_to_2500_nm": 39}, "structure": {"cell": {"a": 10.461, "c": 4.023}, "sites": [["Y", "2d", "1/3", "2/3", 0.2345], ["Au", "1a", 0, 0, 0], ["Au", "6g", 0.1255, 0.4152, 0.7356], ["Al", "6g", 0.0507, 0.6161, 0.751], ["Al", "6g", 0.1117, 0.8448, 0.2354]], "relaxed_in": "r²SCAN", "starting_structure": "a calculated one from the Alexandria database"}, "ground_state": {"method": "r²SCAN", "program": "dft", "energy_above_hull_meV_per_atom": 62, "magnetic_order": "none"}, "notes_on_the_results": {"notes": ["The free electrons' plasma energy is 4.05 eV (3.4 across c and 5.1 along c). The plasmon is given for light polarised along c, where the crystal conducts best. With the transitions between bands, the lowest plasmon lies at 14.86 eV, where that polarisation's ε₁ rises through zero and ε₂, with the free electrons' part, is 0.89.", "For light polarised along c, the ε₂ of the transitions between bands is already over 1 at 0.3 eV, the lowest energy that is looked at, so no onset is given. A clear window, in which it stays under 1 just above the plasmon, is looked for only where the plasmon lies under 5 eV.", "At 633 nm, depending on the polarisation, it reflects 62% across c and 57% along c, a contrast of 5 points.", "The absorption of a small sphere of it in water has no strong, clear peak between 0.5 and 5 eV, but rises to 92 μm² per μm³ by 5 eV. The sphere's plasmon needs ε₁ near −3.5 and a small ε₂.", "From 1.24 eV to 1.53 eV, ε₁ is negative for one polarisation and positive for another. But to count as hyperbolic it has to be larger in size than ε₂ in both, and no such range is 0.05 eV wide. Within that stretch it comes nearest at 1.36 eV, where ε is 3.7 + 35i across c and −7.4 + 27i along c."]}, "run_times": {"this_property": ["r²SCAN single point with independent-particle optics (21 atoms, 192 k-points, 220 bands, k·p interpolation between the k-points): 44 s on 16 vCPUs (AMD EPYC)."]}}